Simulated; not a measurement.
{"formula": "Ca4PuTe5", "space_group": "I4/mmm", "property": "relaxed structure and formation energy", "method": {"name": "r²SCAN+rVV10", "program": "dft", "known_error": "On compounds of Pa to Cm in our tests, with or without rVV10, it missed over 50 measured formation enthalpies by 0.07 to 0.08 eV per atom and 147 volumes by 2.2% on average."}, "notes": ["A learned potential took the relaxation's first steps, and DFT finished it. No distortion of lower symmetry was looked for, except any that an order of spins or orbitals brings, so the crystal may be unstable against one.", "The hull is built from a list of measured and predicted phases of these elements, in the same method. Most of those were relaxed by a learned potential and then loosely by DFT, which in a few left the potential's cell as it was.", "In our tests the cohesive energies of Th to Cm missed by up to 1 eV per atom.", "The density takes Pu's mass number as 244.", "The states at the Fermi level are averaged over about 0.1 eV.", "A label such as Ca1 counts that element's sites, in the structure's order.", "Our list of phases has no other structure of this formula, so none was compared.", "A partly filled 5f shell has several states in r²SCAN, and a calculation can end in one that is up to 0.1 eV per atom above the lowest, with another gap and another ranking of the magnetic orders. In our tests, r²SCAN's volumes for metals with moments on plutonium ran from 6% too small to 10% too large.", "The moments on plutonium are the spins alone, without the orbital moment, which opposes the spin and is usually as large or larger. The real moments on plutonium, and their order, may be quite different, and in many such metals they vanish. With five 5f electrons plutonium's real moment is about 1 μB at most, and with six it is zero, so a larger spin here doesn't mean a larger real moment.", "Plutonium has no stable isotope, so this crystal is radioactive.", "r²SCAN+rVV10 can give a metal moments that are too large, or that the real one lacks, and can choose the wrong order."], "caution": "Some of these results are doubtful; see the notes after them.", "values": {"formation_energy_eV_per_atom": -1.819, "energy_above_hull_meV_per_atom": 12, "cohesive_energy_eV_per_atom": 4.33, "band_gap_eV": 0.0, "states_at_fermi_level_per_eV_per_atom": 0.17, "unenhanced_sommerfeld_coefficient_mJ_per_K2_per_mol_of_atoms": 0.4, "density_g_per_cm3": 5.42, "volume_Å3_per_atom": 31.93, "magnetic_order": "ferromagnetic", "kind_of_order_is_decided_in_this_method": true, "net_moment_μB_per_formula_unit": 5.96, "formation_energy_with_spin_orbit_eV_per_atom": -1.785, "band_gap_with_spin_orbit_eV": 0.0, "states_at_fermi_level_with_spin_orbit_per_eV_per_atom": null, "dimensions_of_bonding": 3, "is_polar": false, "nearest_neighbours_Å": {"Ca–Te": 3.17, "Pu–Te": 3.17}, "neighbours": {"Ca1": "6 Te at 3.17 Å [CaTe₆ octahedron]", "Ca2": "6 Te (5 at 3.17 and 1 at 3.19 Å) [CaTe₆ octahedron]", "Pu": "6 Te (4 at 3.17 and 2 at 3.21 Å) [PuTe₆ octahedron]", "Te1": "4 Pu at 3.17 Å and 2 Ca at 3.19 Å", "Te2": "5 Ca at 3.17 Å and 1 Pu at 3.21 Å", "Te3": "6 Ca at 3.17 Å"}, "lowest_mixture_of_other_formulas": [{"formula": "CaTe", "space_group": "Fm-3m", "share_of_atoms": 0.8, "formation_energy_eV_per_atom": -1.927, "structure_is_from": "the Materials Project"}, {"formula": "PuTe", "space_group": "Fm-3m", "share_of_atoms": 0.2, "formation_energy_eV_per_atom": -1.446, "structure_is_from": "the Materials Project"}], "energy_above_that_mixture_meV_per_atom": 12}, "structure": {"cell": {"a": 4.48, "c": 31.826}, "sites": [["Ca", "4e", 0, 0, 0.2005], ["Ca", "4e", 0, 0, 0.3997], ["Pu", "2a", 0, 0, 0], ["Te", "2b", 0, 0, 0.5], ["Te", "4e", 0, 0, 0.1009], ["Te", "4e", 0, 0, 0.3001]], "relaxed_in": "r²SCAN+rVV10", "before_relaxation": {"source": "a calculated one from the Alexandria database", "space_group": "I4/mmm", "cell": {"a": 4.501, "c": 32.004}, "sites": [["Ca", "4e", 0, 0, 0.2001], ["Ca", "4e", 0, 0, 0.3997], ["Pu", "2a", 0, 0, 0], ["Te", "2b", 0, 0, 0.5], ["Te", "4e", 0, 0, 0.1001], ["Te", "4e", 0, 0, 0.3001]]}}, "notes_on_the_results": {"notes": ["The values with spin–orbit coupling rest on a further run, with no atom moved and the spins started along c. All the others leave it out. With Pa to Cm we haven't tested the coupling's effect on the formation energy against measurement, and it can differ much between functionals and between programs. The states vary steeply with energy near the Fermi level, so their average can be far from the density at that level itself.", "Through its 6 Te, Ca1 shares edges with 12 Ca, and corners with 5 Ca (Ca–Te–Ca 179 to 180°) and 1 Pu. Through its 6 Te, Ca2 shares edges with 8 Ca and 4 Pu, and corners with 6 Ca (Ca–Te–Ca 179 to 180°). Through its 6 Te, Pu shares edges with 8 Ca and 4 Pu, and corners with 2 Ca and 4 Pu (Pu–Te–Pu 180°).", "The formation energy is relative to fcc Ca, distorted δ-Pu (not its usual form, antiferromagnetic in r²SCAN+rVV10, unlike the real metal) and trigonal Te.", "It has no gap, as the valence and conduction bands overlap, by at least 0.49 eV. DFT can miss strong correlation in the 5f bands of plutonium, so the real states at the Fermi level may be quite different.", "With spin–orbit coupling it has no gap, as the valence and conduction bands, of both spins together, overlap by at least 0.08 eV. Without it there is none, as they overlap by at least 0.37 eV. The two overlaps come from different k-points, so a change in them needn't all be the coupling's."]}, "run_times": {"relaxation_and_ground_state": ["The learned potential PET-OMat, first guess at the structure, which DFT may not use (10 atoms): 10 s on 4 vCPUs (AMD EPYC).", "r²SCAN+rVV10 single point, 6 runs (10 atoms, spin-polarised): from 81 s to 3.0 min (both of those: 81 k-points, light settings) on 4 vCPUs (Intel Xeon), summing to 12 min.", "r²SCAN+rVV10 single point, 15 runs (spin-polarised): from 13 s (10 atoms, 200 k-points, light settings) to 36 min (40 atoms, 144 k-points, light settings) on 16 vCPUs, summing to 51 min.", "r²SCAN+rVV10 relaxation, 2 runs (10 atoms, 144 k-points, spin-polarised): 1.9 min (8 steps) and 2.4 min (5 steps) on 16 vCPUs.", "r²SCAN+rVV10 single point with band energies, 4 runs (10 atoms, 288 k-points, spin-polarised): from 34 s (bands at 13 k-points) to 1.8 min (bands at 246 k-points) on 16 vCPUs, summing to 5.2 min.", "r²SCAN+rVV10 single point with density of states (10 atoms, 81 k-points, 648-point k-mesh for the density of states, spin-polarised): 35 s on 16 vCPUs (Intel Xeon).", "r²SCAN+rVV10+SOC single point with density of states (10 atoms, 81 k-points, 648-point k-mesh for the density of states): 2.0 min on 16 vCPUs (AMD EPYC).", "r²SCAN+rVV10+SOC single point with band energies (10 atoms, 81 k-points, bands at 17 k-points): 84 s on 16 vCPUs (AMD EPYC).", "Together these used 18 vCPU-hours."]}}